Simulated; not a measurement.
{"formula": "PbSe2", "space_group": "Pa-3", "property": "point defect", "of": {"defect": "O on Se's site"}, "method": {"name": "r²SCAN+rVV10 supercell at one k-point, searched from several starting structures in PBEsol, corrected for its size, and set against HSE06's band edges", "program": "VASP 6.6.1, with our DFT code for the band edges and the permittivity, and pydefect 0.10.1 for the correction"}, "notes": ["Charges from +2 to −2 were calculated, in a supercell of 48 atoms whose images lie 12.4 Å apart. There, at one mean-value k-point, away from Γ, VASP relaxed 17 defect structures with PBEsol, and then, with r²SCAN+rVV10, the best at each charge that the defect held. A relaxation stops, often at its first step in the second functional, once it is predicted to gain under 4 meV more in the first or 8 meV in the second, and that gain is counted. One that runs out of steps may have up to 50 meV left. The size correction (after Kumagai and Oba) uses a static permittivity of 24.", "An electron that might trap itself beside it wasn't sought. Only the nearest neighbours are listed, so longer bonds may be left out.", "The remaining notes are on the crystal's structure and ground state.", "The ground state's two gaps alone don't show whether spin–orbit coupling has inverted the bands.", "Without spin–orbit coupling, the gap in r²SCAN+rVV10 of a compound of Pb, Bi or Po can be far wider than the real one, as it is in PbTe and Bi₂Te₃.", "With spin–orbit coupling a gap in r²SCAN+rVV10 is usually too narrow, unless the bands are inverted, so it needn't be nearer the real one than the gap without."], "caution": "Some of these results are doubtful; see the notes after them.", "values": {"host_band_gap_eV": 0.92, "stable_charges": [-1, -2], "further_charges_may_be_stable": true, "transition_levels": [{"charges": "-1/-2", "above_valence_band_eV": null, "below_conduction_band_eV": null}], "formation_energy_with_fermi_level_at_valence_band_top_eV": {"-1": null, "-2": -0.09}, "formation_energy_with_fermi_level_in_mid_gap_eV": -1.01, "growth_for_these_energies": {"favours_the_defect": "most", "chemical_potentials_from_elements_at_0_K_eV": {"O": -1.49, "Se": 0.0}, "in_equilibrium_with": ["the phases into which the crystal would decompose, in its place", "elemental Se", "solid PbSe from the Materials Project", "solid PbSeO₃ from the Materials Project"]}}, "structure": {"cell": {"a": 7.179}, "sites": [["Pb", "4a", 0, 0, 0], ["Se", "8c", 0.4048, 0.4048, 0.4048]], "relaxed_in": "r²SCAN+rVV10", "starting_structure": "a calculated one from the Open Quantum Materials Database"}, "ground_state": {"method": "r²SCAN+rVV10", "program": "our DFT code", "energy_above_hull_meV_per_atom": 67, "magnetic_order": "none"}, "repeats": [{"of": "the study of a defect", "report": ["Where the record gives no value, any figure that this repeat has for it isn't a value either.", "With r²SCAN+rVV10, our DFT code recomputed the charge states that are stable or nearly so, on VASP's structures, with its own PAW files and elemental energies. The conditions of growth, the permittivity and HSE06's shift of the band edges weren't recomputed. Our DFT code's orbitals weren't examined, so VASP's runs decide which states count, and which of them move with a band edge. VASP's values are in brackets. Counting from the valence-band top, it has (0/−1) not settled (not settled); (−1/−2) not settled (not settled). The defect's formation energy in mid-gap is −0.92 eV (−1.01 eV).", "The repeat doesn't remove any doubt that the notes give."], "run_times": {"this_calculation": ["Our DFT code, r²SCAN+rVV10 single point, 2 runs (48 atoms, 1 k-point): 32 s and 35 s (charged cell) on 4 vCPUs (AMD EPYC).", "pydefect, finite-size charge corrections: 3 s on 4 vCPUs (AMD EPYC).", "Our DFT code, r²SCAN+rVV10 single point with band energies, 2 runs (12 atoms, 54 k-points): 12 s (bands at 4 k-points) and 20 s (bands at 26 k-points) on 4 vCPUs (AMD EPYC).", "Together these used 6.8 vCPU-minutes."]}}], "notes_on_the_results": {"notes": ["Aligned by the mean electrostatic potential, HSE06's valence-band top lies 0.11 eV below r²SCAN+rVV10's, and its conduction-band bottom 0.26 eV above r²SCAN+rVV10's, whose gap is 0.54 eV with the supercell's settings. These values leave out spin–orbit coupling, which narrows the ground state's gap by 0.44 eV. Unless it is said below, a deep level stays put while those edges move, so its depth changes by that edge's shift.", "The level (−1/−2) isn't settled: at a charge of −1, its hole might trap itself in so polar a crystal, and no distortion that would trap it was calculated. It isn't known whether the defect can turn positive.", "At a charge of −2, it has 3 Pb at 2.27 to 2.31 Å, where Se had 1 Se at 2.37 Å (of which 1 Se is now 3.50 Å away), and lies 1.4 Å off the site, and 2 Pb atoms have moved 0.8 to 0.9 Å towards the defect's site.", "These energies put the crystal 67 meV per atom above its competing phases of other formulas, so it is taken as level with them, which narrows the chemical potentials' range or fixes them.", "These further numbers aren't settled. A state at a charge of −1 isn't counted, since a carrier might trap itself more deeply. If it is counted, then by r²SCAN+rVV10's own states, at 0, −1 and −2, (−1/−2) lies 1.15 eV inside the valence band, and the metastable (0/−1) lies 0.22 eV above the valence-band top.", "Whether a charge more positive than −1 is stable isn't known, since that turns on an energy that this method can't give.", "These numbers aren't settled, and are only for information. With the Fermi level at the valence-band top, the formation energy came out at −0.13 eV or less at a charge of 0 and −0.12 eV or less at −1. A bound isn't a run's energy, but that of the next charge with a weakly bound carrier added.", "O₂ is taken as no richer than at 1000 K and 1 bar, and all else is at 0 K. No growth is in equilibrium with so unstable a crystal. Its own atoms' chemical potentials are on average 0.07 eV higher than those that are used, and one element's may be many times that, which would shift the formation energies, but not the levels.", "The remaining notes are on the crystal's structure and ground state.", "Another structure of this formula, one from the Materials Project in space group I4/mcm, lies 37 meV per atom below the crystal."], "on_the_method": {"known_error": "This sort of defect wasn't checked systematically, but donors' levels deeper than 0.1 eV were 0.4 eV from measured ones on average, and anion vacancies' 0.6 eV; formation energies were 0.5 eV off for Schottky and Frenkel pairs, nearly all in halides, and a like calculation of neutral oxygen vacancies was 0.8 eV off."}}, "run_times": {"this_property": ["Our DFT code, r²SCAN single point, 2 runs (12 atoms): 8 s (32 k-points) and 10 s (108 k-points) on 4 vCPUs (AMD EPYC).", "Our DFT code, r²SCAN single point with band energies, 3 runs (12 atoms, 54 k-points): from 10 s (bands at 7 k-points) to 17 s (bands at 36 k-points) on 4 vCPUs (AMD EPYC), summing to 40 s.", "Our DFT code, HSE06 single point with band energies (12 atoms, 54 k-points, bands at 2 k-points): 82 s on 16 vCPUs (AMD EPYC).", "Our DFT code, r²SCAN single point with band energies (12 atoms, 54 k-points, bands at 4 k-points): 8 s on 4 vCPUs (AMD EPYC).", "Our DFT code, r²SCAN DFPT Γ-point phonons, permittivity and Born charges with their ground state (12 atoms, 54 k-points, 6×6×6 k-mesh for the density and further k-points of its own for the field's response): 64 s on 16 vCPUs (AMD EPYC).", "pydefect, finite-size charge corrections, 16 runs: 2 to 3 s each on 4 vCPUs, summing to 38 s.", "Its runs, timed or not, include those on the perfect crystal, and any on an element, but not those behind its hull of competing phases."]}}